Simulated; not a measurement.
{"formula": "KC3O4N5", "space_group": "P2_1/c", "property": "effective masses", "method": {"name": "r²SCAN without spin–orbit coupling or phonons, as the bare bands' conductivity masses, averaged over each edge's carriers at 300 K", "program": "The DFT code and BoltzTraP2 26.3.1"}, "notes": ["A carrier's mass is the harmonic mean over directions.", "The distance to the next band is the least at one k-point, among the states within 0.1 eV of the edge.", "A density-of-states mass gives the effective density of states at 300 K, and can lie under the conductivity mass where a band isn't parabolic.", "Values are capped at 50 mₑ. A heavier mass is only rough, and the interpolation's noise can make it far too light.", "Coordinates of k are in the reciprocal axes of the conventional cell.", "The remaining notes are on the crystal's structure and ground state.", "The gap in r²SCAN is typically 20 to 30% too narrow, by our tests."], "caution": "Some of these results are doubtful; see the notes after them.", "structure": {"cell": {"a": 8.904, "b": 4.856, "c": 15.8, "beta": 98.31}, "sites": [["K", "4e", 0.1992, 0.1915, 0.114], ["C", "4e", 0.1766, 0.5334, 0.8792], ["C", "4e", 0.3324, 0.584, 0.8817], ["C", "4e", 0.3615, 0.7063, 0.4434], ["O", "4e", 0.0484, 0.6967, 0.1453], ["O", "4e", 0.1363, 0.163, 0.79], ["O", "4e", 0.3992, 0.0735, 0.2562], ["O", "4e", 0.4299, 0.5618, 0.1314], ["N", "4e", 0.0825, 0.1785, 0.3383], ["N", "4e", 0.1194, 0.7012, 0.9342], ["N", "4e", 0.229, 0.6368, 0.4714], ["N", "4e", 0.4396, 0.0268, 0.3322], ["N", "4e", 0.5008, 0.081, 0.0318]], "relaxed_in": "r²SCAN", "starting_structure": "a measured one from the Crystallography Open Database"}, "values": {"electron_mass_mₑ": 7.3, "electron_masses_by_direction_mₑ": {"normal to the ab plane": 3.8, "along a": 10, "along b": 21}, "electron_density_of_states_mass_mₑ": 6.3, "effective_density_of_conduction_states_at_300_K_per_cm3": 4e+20, "conduction_bottom_at": "Γ", "distance_to_the_next_conduction_band_eV": 0.0, "hole_mass_mₑ": 34, "hole_masses_by_direction_mₑ": {"along a": 15, "along b": "over 50", "normal to the ab plane": "over 50"}, "hole_density_of_states_mass_mₑ": 21, "effective_density_of_valence_states_at_300_K_per_cm3": 2.4e+21, "valence_top_at": "near k = (0.5, 0.24, 0)", "distance_to_the_next_valence_band_eV": 0.0}, "ground_state": {"method": "r²SCAN", "program": "dft", "energy_above_hull_meV_per_atom": 751, "magnetic_order": "none"}, "notes_on_the_results": {"notes": ["Holes, whose edge lies at a point near k = (0.5, 0.24, 0): 14.6 mₑ along a, 68 along b and 220 normal to the ab plane, with a harmonic mean of 34.3. Their density-of-states mass, with all bands and valleys, is 20.8 mₑ. At the edge's own wavevector, the next band lies 0.02 eV lower. Among the states within 0.1 eV of the edge, that vertical distance falls to zero.", "HSE06 puts the valence top at zone-boundary point k = (0.5, 0.5, −0.5), so the holes' masses may differ from these."], "on_the_method": {"known_error": "We have no test on bands as narrow as its electrons' and holes', whose masses depend strongly on the functional, and whose real carriers often hop as small polarons."}}, "run_times": {"this_property": ["r²SCAN single point with band energies, 6 runs (52 atoms, 16 k-points): from 9 s (bands at 1 k-point) to 63 s (bands at 320 k-points) on 16 vCPUs (AMD EPYC), summing to 4.2 min.", "BoltzTraP2, band interpolation and Boltzmann transport (52 atoms, 8 bands, 238 irreducible k-points): 4 s on 4 vCPUs (AMD EPYC).", "Together these used 67 vCPU-minutes."]}}